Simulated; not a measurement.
{"formula": "Y3BiO7", "space_group": "P-1", "property": "point defect", "of": {"defect": "interstitial Bi"}, "method": {"name": "HSE06 supercell at one k-point, with the atoms held where r²SCAN left them after a search in PBEsol, and corrected for its size", "program": "VASP 6.6.1, with our DFT code for the band gap and the permittivities, and pydefect 0.10.1 for the correction"}, "notes": ["Charges from +5 to +1 were calculated, in a supercell of 66 atoms whose images lie 9.9 Å apart. There, at one mean-value k-point, away from Γ, VASP relaxed 19 defect structures with PBEsol, and then, with r²SCAN, the best at each charge that the defect held. A relaxation stops, often at its first step in the second functional, once it is predicted to gain under 4 meV more in the first or 8 meV in the second, and that gain is counted. One that runs out of steps may have up to 50 meV left. The size correction (after Kumagai and Oba) uses a static permittivity of 15 to 21 by axis.", "Only its likeliest places were calculated, so a lower one may have been missed. Only the nearest neighbours are listed, so longer bonds may be left out.", "In such a compound of Bi, HSE06's gap may be too wide as well as too narrow, and the levels' depths err with it.", "The remaining notes are on the crystal's structure and ground state.", "The gap in r²SCAN is typically 20 to 30% too narrow, by our tests."], "caution": "Some of these results are doubtful; see the notes after them.", "structure": {"cell": {"a": 6.497, "b": 6.488, "c": 7.643, "alpha": 73.1, "beta": 89.69, "gamma": 81.3}, "sites": [["Y", "2i", 0.2651, 0.4768, 0.3869], ["Y", "2i", 0.271, 0.4629, 0.8827], ["Y", "2i", 0.462, 0.9944, 0.2516], ["Bi", "1a", 0, 0, 0], ["Bi", "1b", 0, 0, 0.5], ["O", "2i", 0.0672, 0.6517, 0.6206], ["O", "2i", 0.0741, 0.6708, 0.0366], ["O", "2i", 0.1209, 0.9013, 0.2754], ["O", "2i", 0.2964, 0.0712, 0.5145], ["O", "2i", 0.2996, 0.0759, 0.9517], ["O", "2i", 0.4436, 0.3515, 0.1671], ["O", "2i", 0.4545, 0.3624, 0.6555]], "relaxed_in": "r²SCAN", "starting_structure": "a guess, made by putting other elements into another crystal's structure, and relaxing or resizing it with learned potentials"}, "values": {"host_band_gap_eV": 3.05, "stable_charges": null, "transition_levels": [{"charges": "+5/+3", "above_valence_band_eV": null, "below_conduction_band_eV": null}, {"charges": "+3/+1", "above_valence_band_eV": 1.4, "below_conduction_band_eV": 1.65}, {"charges": "+1/0", "above_valence_band_eV": null, "below_conduction_band_eV": null}]}, "ground_state": {"method": "r²SCAN", "program": "our DFT code", "energy_above_hull_meV_per_atom": 0, "magnetic_order": "none"}, "notes_on_the_results": {"notes": ["VASP then ran HSE06 on five of the defect's structures and on the perfect cell, with the atoms held. Those are the states that were stable in r²SCAN or might become so, and the hybrid hasn't tested any other charge. The valence-band top is the perfect cell's highest level, moved by r²SCAN's step from its k-point to the true top, and the gap of 3.0 eV is HSE06's by our DFT code. These values leave out spin–orbit coupling, which widens the ground state's gap by 0.04 eV.", "The study in r²SCAN has these doubts. At a charge of +5, but for the move of the valence-band top to HSE06's, holes are bound hardly more deeply than in the perfect crystal, if at all, and may lie on the host. So that charge isn't counted. Whether a charge more positive than +3 is stable isn't known, since that turns on an energy that this method can't give. No charge more negative than +1 was calculated. The defect may rearrange again to take more carriers, so which of those are stable isn't known. The hybrid ran only on its structures, so a level beside a charge of +5 and 0 isn't settled here either.", "As the Fermi level rises through the gap, the defect's charge seems to go from +5 to +3, then +1, then 0. (+5/+3) isn't settled, and came out 0.83 eV above the valence-band top and 2.22 eV below the conduction-band bottom. It takes more than one electron at once (negative U), and there the charge +4 lies 0.13 eV higher. (+3/+1) lies 1.40 eV above the valence-band top and 1.65 eV below the conduction-band bottom. It takes more than one electron at once (negative U), and there the charge +2 lies 0.12 eV higher. (+1/0) isn't settled: at a charge of 0, its electron might trap itself in so polar a crystal, and no distortion that would trap it was calculated. It isn't known whether the defect can turn negative.", "Counting from the valence-band top, the study from r²SCAN's energies, in the same gap, has (+5/+3) at 0.86 eV; (+3/+1) at 1.35 eV; (+1/0) not settled. Not all of that study's levels are settled.", "At a charge of +3, it has 6 O at 2.16 to 2.50 Å. At a charge of +1, it has 4 O at 2.14 to 2.36 Å, and one Bi atom has moved 1.2 Å away from it. At a charge of +5, it has 6 O at 2.05 to 2.22 Å, and one Y atom has moved 0.8 Å away from it.", "At a charge of +5 the correction for the cell's size is 4.7 eV. It takes the charge as a point, and hasn't been tested here at so high a charge, so what rests on that state is less sure than usual.", "The remaining notes are on the crystal's structure and ground state.", "Learned potentials relaxed some other structures of this formula and put them higher, and DFT didn't calculate them, so one may still be lower."], "on_the_method": {"known_error": "This sort of defect wasn't checked systematically, but donors' levels deeper than 0.1 eV were 0.3 eV from measured ones on average, and anion vacancies' 0.5 eV."}}, "run_times": {"this_property": ["Our DFT code, r²SCAN single point (22 atoms, 36 k-points): 11 s on 4 vCPUs (AMD EPYC).", "Our DFT code, HSE06 single point with band energies (22 atoms, 36 k-points, bands at 1 k-point): 3.3 min on 16 vCPUs (AMD EPYC).", "Our DFT code, r²SCAN single point with band energies (22 atoms, 75 k-points, bands at 4 k-points): 8 s on 16 vCPUs (AMD EPYC).", "Our DFT code, r²SCAN DFPT Γ-point phonons, permittivity and Born charges with their ground state (22 atoms, 60 k-points, further k-points of its own for the field's response): 93 s on 16 vCPUs (AMD EPYC).", "pydefect, finite-size charge corrections, 29 runs: 2 to 3 s each on 4 vCPUs, summing to 69 s.", "Its runs, timed or not, include those on the perfect crystal, and the semilocal search for the defect's structures."]}}